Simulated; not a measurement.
{"material": "amorphous Si₉₄Zr₆ oxynitride with 28% N", "family": "silicate glasses and oxynitrides", "design": {"base": "Si", "second": "Zr", "second_percent": 6, "third": null, "third_percent": 0, "fourth": null, "fourth_percent": 0, "nitrogen": 28}, "nominal_atomic_percent": {"N": 17.83, "O": 45.86, "Si": 34.13, "Zr": 2.18}, "method": "One cell of this glass, which learned potentials quenched from the melt and DFT then relaxed. One cell's values scatter about the glass's. Springs kept the hot anions from pairing. So fast a quench leaves more disorder than a real glass has, and the composition may really crystallise or unmix. VASP then calculated the cells in r²SCAN+rVV10 at one k-point, without spin. A cell counts as relaxed if no force is over 0.15 eV/Å. A learned potential proposes how the ions follow a strain or a field, and directions in which it slides are pinned. That can leave one cell's modulus a fifth too high. The moduli are Voigt's averages, an upper bound. Neighbours are counted within 1.32 times the cation's usual distance to its three nearest anions, and their means are over the cations. The mean bond length averages each kind of bond's median. The formation energy is from the elements' crystals and molecules, whose runs had their own cutoff and k-meshes, with no correction. The electrons' responses are plain r²SCAN's. The spectrum is of independent electrons on a finer mesh, with the empty bands raised by HSE06's shift. Tauc's line is fitted where α is 30,000 to 200,000 per cm, and no gap is given where it ends well below the cells' lowest transitions. The index is at 633 nm, from ε∞ in a finite field, with that spectrum's dispersion.", "check_against_measurements": {"summary": "Against measurements on dense films and bulk glasses of oxides and oxynitrides, this method's mean error, and its root-mean-square error in a change, were: density 1% low and 5% (45 cases); Young's modulus 18% low and 21% (29 cases); index 1% high and 3% (34 cases); dielectric constant κ 3% low and 37% (76 cases); Tauc gap 13% low and 23% (31 cases, and 1 with no value). Over amorphous materials of all sorts, they were 1% high and 2% for 50 bond lengths, and 1% high and 13% for 53 coordination numbers. No formation energy or thermal conductivity was compared.", "properties": {"density": {"bar": "met", "least_change_taken_as_resolved": "12%"}, "Young's modulus": {"bar": "missed, with an error in a change of 21% (23% among films), against a bar of 11% and 64% for predicting no change", "least_change_taken_as_resolved": "26%"}, "refractive index": {"bar": "missed, with an error in a change of 4.1% among films, against a bar of 3.5% and 19% for predicting no change", "least_change_taken_as_resolved": "7%"}, "dielectric constant κ": {"bar": "missed, with an error in a change of 37% (45% among films), against a bar of 15% and 90% for predicting no change", "least_change_taken_as_resolved": "57%"}, "Tauc gap": {"bar": "missed, with an error in a change of 23%, against a bar of 9% and 39% for predicting no change", "least_change_taken_as_resolved": "26%"}, "mean bond length": {"bar": "missed, with an error in a change of 2.7% among films, against a bar of 2% and 22% for predicting no change", "least_change_taken_as_resolved": "4%"}, "mean coordination number": {"bar": "missed, with an error in a change of 13% (15% among films), against a bar of 10% and 69% for predicting no change", "least_change_taken_as_resolved": "17%"}}}, "atoms_in_the_cell": {"N": 18, "O": 47, "Si": 35, "Zr": 2}, "density_g_per_cm3": 2.772, "youngs_modulus_gpa": 131.641, "mean_coordination": 4.0, "mean_bond_length_angstrom": 1.689, "formation_energy_ev_per_atom": -2.387, "bulk_modulus_gpa": 82.094, "shear_modulus_gpa": 53.394, "failures": [], "structure_from_the_learned_potential": {"cubic_cell_side_angstrom": 10.923, "positions_angstrom": {"N": [[9.962, 9.901, 10.672], [1.275, 6.232, 0.314], [1.314, 2.371, 8.318], [5.15, 2.207, 4.374], [3.856, 7.489, 3.336], [0.295, 2.498, 0.153], [7.776, 7.978, 7.336], [1.845, 7.637, 8.521], [0.755, 10.885, 1.655], [10.127, 7.277, 5.952], [0.321, 2.653, 2.613], [10.672, 4.985, 1.958], [7.955, 9.462, 1.903], [2.042, 7.654, 5.596], [0.93, 7.184, 3.401], [1.297, 10.381, 9.099], [10.302, 4.141, 9.026], [5.539, 8.872, 7.009]], "O": [[3.286, 5.436, 9.666], [8.291, 6.039, 4.249], [1.695, 8.794, 0.158], [3.8, 9.695, 5.1], [0.005, 9.485, 4.805], [0.468, 0.684, 6.409], [6.016, 4.785, 4.676], [5.41, 10.846, 0.324], [1.644, 5.402, 7.061], [9.185, 1.009, 1.303], [3.634, 1.597, 10.345], [6.419, 9.139, 9.658], [6.174, 7.265, 5.087], [5.312, 4.331, 8.572], [3.743, 0.127, 7.33], [4.044, 3.901, 3.116], [10.546, 8.045, 1.445], [5.695, 6.837, 9.014], [9.948, 7.04, 8.737], [10.029, 1.15, 9.079], [1.392, 3.087, 5.703], [9.93, 9.518, 7.897], [5.037, 8.253, 0.899], [10.416, 4.743, 4.646], [7.391, 0.681, 3.404], [5.709, 2.295, 7.112], [2.379, 5.268, 4.457], [5.597, 9.632, 3.207], [3.148, 1.458, 2.383], [7.652, 9.314, 4.77], [3.016, 9.829, 2.606], [3.773, 9.377, 9.712], [6.236, 6.464, 2.563], [2.356, 3.987, 0.941], [5.372, 2.263, 1.429], [5.907, 0.105, 5.806], [8.758, 3.114, 3.383], [1.581, 0.518, 4.165], [9.944, 2.81, 6.786], [4.061, 5.906, 1.154], [3.816, 3.993, 5.966], [7.685, 2.054, 5.502], [3.93, 6.385, 7.276], [7.794, 3.372, 8.336], [6.105, 2.091, 9.783], [9.826, 0.879, 4.324], [8.817, 5.138, 6.759]], "Si": [[0.213, 0.143, 4.909], [4.447, 2.342, 2.763], [0.342, 9.379, 0.804], [10.766, 1.442, 1.448], [2.408, 6.954, 7.1], [6.353, 8.185, 8.342], [7.191, 9.978, 3.301], [0.79, 3.706, 1.295], [10.501, 10.491, 9.101], [6.241, 3.018, 8.454], [2.459, 6.849, 4.104], [8.438, 1.686, 4.116], [4.565, 5.738, 8.635], [4.836, 7.042, 1.97], [10.907, 2.555, 9.419], [2.793, 5.429, 0.317], [0.364, 6.625, 1.821], [6.119, 1.674, 5.666], [10.198, 3.894, 3.256], [9.476, 7.983, 7.488], [5.127, 1.497, 0.016], [2.255, 4.426, 5.835], [4.667, 10.164, 6.384], [9.412, 5.788, 5.408], [8.819, 10.383, 0.93], [6.87, 8.453, 5.925], [5.143, 9.369, 10.66], [2.132, 0.243, 2.685], [0.438, 7.945, 4.936], [2.171, 8.964, 9.531], [0.539, 2.254, 6.802], [9.187, 3.899, 7.742], [6.686, 6.126, 4.088], [4.108, 9.19, 3.609], [4.718, 3.849, 4.615]], "Zr": [[0.559, 5.973, 9.233], [2.688, 0.921, 8.766]]}}, "structure_relaxed_by_dft": {"cubic_cell_side_angstrom": 10.912, "positions_angstrom": {"N": [[9.952, 9.883, 10.654], [1.265, 6.211, 0.303], [1.31, 2.376, 8.304], [5.145, 2.216, 4.375], [3.862, 7.481, 3.33], [0.293, 2.497, 0.145], [7.771, 7.966, 7.333], [1.853, 7.639, 8.514], [0.762, 10.874, 1.636], [10.119, 7.264, 5.949], [0.31, 2.649, 2.603], [10.662, 4.985, 1.968], [7.965, 9.435, 1.913], [2.034, 7.652, 5.589], [0.935, 7.181, 3.39], [1.304, 10.382, 9.103], [10.284, 4.135, 9.011], [5.534, 8.865, 7.013]], "O": [[3.28, 5.413, 9.643], [8.286, 6.034, 4.241], [1.698, 8.772, 0.157], [3.792, 9.675, 5.092], [10.897, 9.472, 4.792], [0.473, 0.673, 6.404], [6.005, 4.795, 4.704], [5.408, 10.84, 0.344], [1.635, 5.405, 7.062], [9.176, 1.001, 1.285], [3.613, 1.601, 10.368], [6.432, 9.139, 9.658], [6.17, 7.285, 5.066], [5.324, 4.33, 8.563], [3.718, 0.122, 7.321], [4.041, 3.919, 3.12], [10.534, 8.03, 1.435], [5.675, 6.841, 9.022], [9.942, 7.026, 8.73], [10.015, 1.146, 9.06], [1.39, 3.078, 5.685], [9.931, 9.508, 7.883], [5.051, 8.247, 0.906], [10.416, 4.739, 4.654], [7.385, 0.688, 3.398], [5.685, 2.288, 7.106], [2.376, 5.27, 4.46], [5.6, 9.635, 3.206], [3.149, 1.467, 2.387], [7.663, 9.32, 4.777], [3.023, 9.821, 2.592], [3.784, 9.371, 9.71], [6.229, 6.43, 2.557], [2.356, 3.981, 0.948], [5.375, 2.282, 1.436], [5.891, 0.094, 5.801], [8.744, 3.122, 3.39], [1.574, 0.506, 4.15], [9.936, 2.807, 6.769], [4.056, 5.906, 1.13], [3.803, 3.988, 5.976], [7.675, 2.043, 5.51], [3.933, 6.375, 7.258], [7.788, 3.343, 8.323], [6.086, 2.079, 9.773], [9.821, 0.888, 4.316], [8.789, 5.128, 6.749]], "Si": [[0.209, 0.138, 4.903], [4.445, 2.356, 2.77], [0.342, 9.364, 0.797], [10.755, 1.438, 1.437], [2.415, 6.965, 7.094], [6.354, 8.18, 8.343], [7.196, 9.971, 3.303], [0.782, 3.703, 1.288], [10.498, 10.48, 9.09], [6.233, 3.004, 8.445], [2.463, 6.85, 4.102], [8.429, 1.692, 4.12], [4.564, 5.729, 8.621], [4.834, 7.026, 1.963], [10.888, 2.55, 9.406], [2.785, 5.415, 0.305], [0.364, 6.616, 1.814], [6.105, 1.662, 5.663], [10.19, 3.892, 3.257], [9.471, 7.974, 7.478], [5.116, 1.499, 0.033], [2.243, 4.423, 5.835], [4.65, 10.144, 6.383], [9.403, 5.782, 5.405], [8.8, 10.364, 0.916], [6.869, 8.458, 5.928], [5.152, 9.364, 10.659], [2.133, 0.244, 2.67], [0.436, 7.937, 4.922], [2.178, 8.963, 9.522], [0.541, 2.247, 6.789], [9.172, 3.89, 7.728], [6.68, 6.123, 4.09], [4.113, 9.182, 3.6], [4.709, 3.855, 4.625]], "Zr": [[0.56, 5.956, 9.209], [2.69, 0.939, 8.763]]}}, "run_times": ["melt and quench on the learned potential PET-MAD-S 1.6 (with VASP's single points, to correct its pressure), 6 runs (99 to 102 atoms): 3,388 to 11,567 s each on 4 vCPUs (AMD EPYC, Intel Xeon).", "r²SCAN+rVV10 relaxation in VASP, 6 runs (99 to 102 atoms): 257 to 473 s each on 16 vCPUs (AMD EPYC, Intel Xeon).", "r²SCAN response to a field in VASP, 4 runs (99 to 102 atoms): 984 to 2,147 s each on 16 vCPUs (AMD EPYC, Intel Xeon).", "r²SCAN+rVV10 force constants in VASP, 4 runs (99 to 102 atoms): 318 to 762 s each on 16 vCPUs (AMD EPYC, Intel Xeon).", "r²SCAN+rVV10 elastic constants in VASP, 6 runs (99 to 102 atoms): 674 to 1,005 s each on 16 vCPUs (AMD EPYC, Intel Xeon).", "HSE06 levels in VASP, 4 runs (99 to 102 atoms): 102 to 208 s each on 16 vCPUs (AMD EPYC).", "r²SCAN optical spectrum in VASP, 4 runs (99 to 102 atoms): 358 to 805 s each on 16 vCPUs (AMD EPYC, Intel Xeon).", "r²SCAN response to a field in VASP (again, by damped steps, as the Born charges had missed their sum rule), 2 runs (99 to 102 atoms): 994 to 1,548 s each on 16 vCPUs (AMD EPYC, Intel Xeon)."]}